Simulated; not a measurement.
{"formula": "Ni2RhSn", "space_group": "C2/m", "property": "electric field gradients and quadrupole couplings", "method": {"name": "r²SCAN", "program": "our DFT code", "known_error": "In our tests on 74 crystals, none a known magnet or with a U, 83 quadrupole couplings lay typically 10% from the measured ones, but small ones can be far off, and in four salts with nearly degenerate d orbitals Fe's Mössbauer splittings were mostly 1.6 to 3 times too large."}, "notes": ["The gradients are for atoms at rest. Vzz is the tensor's principal value of largest size. A coupling is the size of eQVzz/h, for the isotope's tabulated quadrupole moment Q (Stone, IAEA, INDC(NDS)-0833, 2021). A site's number counts its element's sites in the structure's order.", "Spin–orbit coupling is left out, which can move the gradients at and beside Sn. In our tests it moved some heavy elements' by next to nothing, and Bi's in Bi₂Se₃ by over half.", "The gradients are those of the magnetic state, whose order, uneven filling of the orbitals or slight distortion can give a site a gradient or an asymmetry that the structure's symmetry forbids. Where it makes a site's atoms differ, the largest is given. An NQR line leaves out the hyperfine field of that order, which would split it.", "The remaining notes are on the crystal's structure and ground state.", "r²SCAN can give a metal moments that are too large, or that the real one lacks, and can choose the wrong order."], "caution": "Some of these results are doubtful; see the notes after them.", "structure": {"cell": {"a": 8.104, "b": 3.912, "c": 7.805, "beta": 118.68}, "sites": [["Ni", "2a", 0, 0, 0], ["Ni", "2c", 0, 0, 0.5], ["Ni", "4i", 0.2454, 0, 0.3778], ["Rh", "4i", 0.2543, 0, 0.8719], ["Sn", "4i", 0.4983, 0, 0.7368]], "relaxed_in": "r²SCAN", "starting_structure": "a calculated one from the Alexandria database"}, "values": {"sites": {"Ni1": {"Vzz_1e21_V_per_m2": 2.37, "asymmetry": 0.33, "Vzz_axis": "towards a neighbouring Rh", "isotope": "61Ni", "quadrupole_coupling_size_MHz": 9.27, "highest_NQR_line_MHz": 4.72}, "Ni2": {"Vzz_1e21_V_per_m2": 1.9, "asymmetry": 0.39, "Vzz_axis": "towards a neighbouring Rh", "isotope": "61Ni", "quadrupole_coupling_size_MHz": 7.43, "highest_NQR_line_MHz": 3.81}, "Ni3": {"Vzz_1e21_V_per_m2": 1.77, "asymmetry": 0.11, "Vzz_axis": "at 12° to its shortest bond (to Sn)", "isotope": "61Ni", "quadrupole_coupling_size_MHz": 6.92, "highest_NQR_line_MHz": 3.47}, "Rh": {"Vzz_1e21_V_per_m2": 4.4, "asymmetry": 0.36}, "Sn": {"Vzz_1e21_V_per_m2": -3.57, "asymmetry": 0.09}}}, "ground_state": {"method": "r²SCAN", "program": "our DFT code", "energy_above_hull_meV_per_atom": 57, "magnetic_order": "ferromagnetic"}, "notes_on_the_results": {"notes": ["By Löwdin's projections, Ni1's d orbitals hold 8.77 electrons, and dxy + dx²−y² − (dxz + dyz)/2 − dz² is +0.09, with z along the axis of Vzz; Ni2's d orbitals hold 8.90 electrons, and dxy + dx²−y² − (dxz + dyz)/2 − dz² is +0.12, with z along the axis of Vzz; Ni3's d orbitals hold 8.94 electrons, and dxy + dx²−y² − (dxz + dyz)/2 − dz² is −0.01, with z along the axis of Vzz. These counts move charge from anions to cations, so they compare only between sites with like neighbours, and to about 0.03 electron. A positive imbalance makes Vzz more positive, but uneven p orbitals, which aren't counted, often outweigh it.", "The gradient at Ni1, Ni2 and Ni3 is less sure than the known error says. In our repeats of gradients over 0.3 × 10²¹ V/m² that passed our other checks, our DFT code's and VASP's sizes differed by over a quarter at 17 of 48 sites of Ni and 12 of 44 of Ir, against 4% of all others.", "At Rh and Sn, a coarser mesh of k-points may change the gradient by up to a quarter, or by 0.04 × 10²¹ V/m² where it is small."]}, "run_times": {"this_property": ["Our DFT code, r²SCAN single point with electric field gradients, 2 runs (8 atoms, spin-polarised): 91 s (1,728 k-points) and 5.5 min (3,840 k-points) on 16 vCPUs.", "Our DFT code, r²SCAN single point (8 atoms, 980 k-points, spin-polarised): 86 s on 16 vCPUs (Intel Xeon).", "Together these used 2.2 vCPU-hours."]}}